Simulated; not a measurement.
{"formula": "Cu2ZnGeTe4", "space_group": "I-4", "property": "surface energy and work function", "of": {"face": "(0 0 1)", "terminations": ["half a plane of Te, with CuZn at 1.47 Å beneath it as cut", "half a plane of Te, with CuGe at 1.51 Å beneath it as cut"]}, "method": {"name": "r²SCAN+rVV10 on a slab", "program": "dft", "known_error": "In our r²SCAN tests, work functions were 0.2 eV too low on average and up to 0.7 (37 faces of 16 crystals), and five elements' mean surface energies within 21% of measurement; compounds' are untested."}, "notes": ["The surface stress is rough: in our test on one face of a metal, it went from 0.8 to 1.9 N/m with the mesh and the thickness.", "The cut leaves half of one plane on each side, and a face that ends in a whole plane can have very different values.", "The cut breaks 5.6 Cu–Te (2.54 to 2.57 Å), 2.8 Ge–Te (2.64 Å) and 2.8 Zn–Te (2.62 Å) bonds per nm², for the two new faces together.", "The slab's two sides differ, so its energy and stress are their means, and any pair of numbers is in the order of the terminations.", "The slab is bare and stoichiometric. A learned potential (PET-OMat) chose its cut and starting positions, from which r²SCAN+rVV10 relaxed it, with its middle held. A reconstruction may have been missed, and no other thickness was tried.", "The values leave out spin–orbit coupling.", "The remaining notes are on the crystal's structure and ground state.", "r²SCAN+rVV10 puts Cu's and Ag's filled d levels too high, so such a compound's gap is typically 0.6 to 1.1 eV too narrow, and can close."], "caution": "Some of these results are doubtful; see the notes after them.", "structure": {"cell": {"a": 5.992, "c": 11.922}, "sites": [["Cu", "2a", 0, 0, 0], ["Cu", "2c", 0, 0.5, 0.25], ["Zn", "2b", 0, 0, 0.5], ["Ge", "2d", 0, 0.5, 0.75], ["Te", "8g", 0.239, 0.2491, 0.1236]], "relaxed_in": "r²SCAN+rVV10", "starting_structure": "a calculated one from the Materials Project", "slab": {"atoms": 48, "thickness_A": 17.9, "surface_cell": {"a": 8.47, "b": 8.47, "gamma": 90.0}}}, "values": {"mean_surface_energy_J_per_m2": 0.75, "work_function_eV": [4.04, 5.64], "mean_tensile_surface_stress_averaged_over_directions_N_per_m": 0.2, "outer_atoms_move_out_from_slab_middle_A": [{"Te": 0.31}, {"Te": 0.05}]}, "ground_state": {"method": "r²SCAN+rVV10", "program": "dft", "energy_above_hull_meV_per_atom": 11, "magnetic_order": "none"}, "notes_on_the_results": {"notes": ["Relaxing forms new Cu–Ge bonds of 2.34 Å.", "It moves Ge atoms by up to 1.3 Å, so the values are of a face that has rearranged, and may no longer end as it was cut.", "Another cut of this face gives 0.72 J/m², as the mean of its two sides.", "Another cut of this face gives 0.69 J/m², as the mean of its two sides."]}, "run_times": {"this_property": ["The learned potential PET-OMat, first guess at the structure, which DFT may not use (8 atoms): 7 s on 4 vCPUs (Intel Xeon).", "The learned potential PET-OMat, screening and relaxations of candidate slabs, 3 runs (at most 112 atoms): from 49 s (1 face) to 3.2 min (14 faces) on 16 vCPUs, summing to 5.4 min.", "r²SCAN+rVV10 relaxation in a fixed cell, 6 runs (cell with vacuum): from 4.7 min (24 atoms, 35 k-points, 4 steps) to 50 min (48 atoms, 20 k-points, 5 steps) on 16 vCPUs (AMD EPYC), summing to 2.6 h.", "r²SCAN+rVV10 single point, 11 runs: from 56 s (8 atoms, 1,064 k-points) to 17 min (48 atoms, 50 k-points, cell with vacuum) on 16 vCPUs, summing to 65 min.", "r²SCAN+rVV10 single point with band energies, 3 runs (cell with vacuum): from 3.4 min (24 atoms, 80 k-points, bands at 29 k-points) to 32 min (48 atoms, 50 k-points, bands at 22 k-points) on 16 vCPUs, summing to 64 min.", "Together these used 78 vCPU-hours.", "These runs were for 6 cuts of its faces together."]}}